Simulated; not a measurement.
{"material": "amorphous B₂Hf₂O₇ on GaN", "family": "amorphous insulators on GaN and silicon carbide", "design": {"channel": "GaN", "host": "Hf", "guest": "B", "share": 0.5, "nitrogen": 0}, "what": "one periodic stack of amorphous B₂Hf₂O₇ and GaN(0001), with two interfaces", "formula": "Ga120Hf22B22H18N120O86", "method": "Quenched from the melt with the learned potential PET-MAD, and partly relaxed in r²SCAN with the channel's inner planes held. The barriers use this stack's line-up, HSE06 edges for the channel, and dielectric-dependent PBE0 edges for the vibrating glass. The channel is two mirrored halves, whose backs are capped with hydrogen and face each other across a gap.", "check_against_measurements": {"summary": "Barriers for holes were compared with 18 photoemission values from three groups, mostly of simple oxides on GaN. A change of insulator within one group's values was 0.63 eV off, against 1.03 eV for predicting no change, but among the metal oxides alone it was hardly better than predicting no change. Barriers for electrons failed the same check (1.6 eV off, no better than no change), and oxynitrides, the interface's own dipole and the other properties are unchecked.", "properties": {"barrier for holes": {"bar": "missed, with an error in a change of 0.63 eV, where 0.5 was allowed and predicting no change gives 1.03", "least_change_taken_as_resolved": "0.65 eV"}}, "failed": {"barrier for electrons": "an error in a change of 1.63 eV, against a bar of 0.50 and 1.60 for predicting no change"}}, "known_limit": "Against 12 measured cases on GaN and SiC, ten of this method's conduction edges were within about 0.8 eV, as often high as low. MgO's was about 3 eV too low, and that of an oxide of Al and Ti 1.5 eV too high. So a change in the barrier for electrons between insulators was no better than predicting none.", "caveats": ["By our own rule, a cell is partly crystallised if its cations' strongest Bragg peak is over half a perfect crystal's. Glassy ones have 0.15 to 0.4 of it, and some lie between.", "The hybrid's gaps of these glasses can miss those of real films by about 2 eV either way. Silica's is 9.9 eV against a measured 8.9 (Afanas'ev and Stesmans, 2000), and MgO's barriers on GaN are 2.3 eV for holes and 0.1 for electrons, against a measured 1.2 and 2.8 (Supardan and colleagues, 2019)."], "against_photoemission": "This very pair wasn't compared. In the check's HfO₂ on GaN, the barrier for holes is 0.31 eV above the median of 2 series of measurements (whose values span 1.3 eV). This design may miss by another amount.", "quench_ps": 13.8, "partly_crystallised": false, "strongest_bragg_peak_of_the_cations": 0.234, "barriers_ev": {"electrons": 2.904, "holes": 1.263}, "r2scan_gap_at_one_k_point_ev": 1.77, "largest_force_left_ev_angstrom": 0.066, "structure_from_learned_potential": {"lattice_angstrom": [[9.567, 5.524, 0.0], [-9.567, 5.524, 0.0], [0.0, 0.0, 48.263]], "sites_fractional": [["Ga", 0.0002, 0.5, 0.5786], ["Ga", 0.1669, 0.832, 0.5802], ["Ga", 0.9989, 0.0019, 0.5823], ["Ga", 0.1637, 0.3329, 0.5814], ["Ga", 0.3324, 0.6647, 0.5833], ["Ga", 0.335, 0.1686, 0.5813], ["Ga", 0.4988, 0.4983, 0.581], ["Ga", 0.6641, 0.83, 0.5828], ["Ga", 0.5026, 0.0027, 0.5809], ["Ga", 0.6693, 0.3407, 0.5819], ["Ga", 0.8312, 0.6683, 0.5832], ["Ga", 0.8321, 0.1715, 0.5794], ["N", 0.1691, 0.666, 0.5675], ["N", 0.3356, 0.0007, 0.5675], ["N", 0.1665, 0.1675, 0.5685], ["N", 0.3317, 0.499, 0.5685], ["N", 0.4988, 0.8325, 0.5695], ["N", 0.5017, 0.3342, 0.5678], ["N", 0.667, 0.6681, 0.5683], ["N", 0.8283, 0.9989, 0.5688], ["N", 0.6648, 0.1708, 0.5678], ["N", 0.8349, 0.5055, 0.5679], ["N", 0.998, 0.8343, 0.5693], ["N", 0.9998, 0.3339, 0.5664], ["Ga", 0.1679, 0.6669, 0.5274], ["Ga", 0.3339, 0.0004, 0.5275], ["Ga", 0.1667, 0.1667, 0.5279], ["Ga", 0.333, 0.5, 0.528], ["Ga", 0.4997, 0.8328, 0.5282], ["Ga", 0.5003, 0.3332, 0.5276], ["Ga", 0.6672, 0.6671, 0.5279], ["Ga", 0.8324, 0.9991, 0.528], ["Ga", 0.666, 0.1674, 0.5274], ["Ga", 0.833, 0.501, 0.5275], ["Ga", 0.9992, 0.8332, 0.5282], ["Ga", 0.0004, 0.3334, 0.5267], ["N", 0.0, 0.5, 0.5143], ["N", 0.1667, 0.8333, 0.5143], ["N", 0.0, 0.0, 0.5143], ["N", 0.1667, 0.3333, 0.5143], ["N", 0.3333, 0.6667, 0.5143], ["N", 0.3333, 0.1667, 0.5143], ["N", 0.5, 0.5, 0.5143], ["N", 0.6667, 0.8333, 0.5143], ["N", 0.5, 0.0, 0.5143], ["N", 0.6667, 0.3333, 0.5143], ["N", 0.8333, 0.6667, 0.5143], ["N", 0.8333, 0.1667, 0.5143], ["Ga", 0.0, 0.5, 0.4737], ["Ga", 0.1667, 0.8333, 0.4737], ["Ga", 0.0, 0.0, 0.4737], ["Ga", 0.1667, 0.3333, 0.4737], ["Ga", 0.3333, 0.6667, 0.4737], ["Ga", 0.3333, 0.1667, 0.4737], ["Ga", 0.5, 0.5, 0.4737], ["Ga", 0.6667, 0.8333, 0.4737], ["Ga", 0.5, 0.0, 0.4737], ["Ga", 0.6667, 0.3333, 0.4737], ["Ga", 0.8333, 0.6667, 0.4737], ["Ga", 0.8333, 0.1667, 0.4737], ["N", 0.1667, 0.6667, 0.4605], ["N", 0.3333, 1.0, 0.4605], ["N", 0.1667, 0.1667, 0.4605], ["N", 0.3333, 0.5, 0.4605], ["N", 0.5, 0.8333, 0.4605], ["N", 0.5, 0.3333, 0.4605], ["N", 0.6667, 0.6667, 0.4605], ["N", 0.8333, 1.0, 0.4605], ["N", 0.6667, 0.1667, 0.4605], ["N", 0.8333, 0.5, 0.4605], ["N", 0.0, 0.8333, 0.4605], ["N", 1.0, 0.3333, 0.4605], ["Ga", 0.1667, 0.6667, 0.4199], ["Ga", 0.3333, 1.0, 0.4199], ["Ga", 0.1667, 0.1667, 0.4199], ["Ga", 0.3333, 0.5, 0.4199], ["Ga", 0.5, 0.8333, 0.4199], ["Ga", 0.5, 0.3333, 0.4199], ["Ga", 0.6667, 0.6667, 0.4199], ["Ga", 0.8333, 1.0, 0.4199], ["Ga", 0.6667, 0.1667, 0.4199], ["Ga", 0.8333, 0.5, 0.4199], ["Ga", 0.0, 0.8333, 0.4199], ["Ga", 1.0, 0.3333, 0.4199], ["N", 0.0, 0.5, 0.4066], ["N", 0.1667, 0.8333, 0.4066], ["N", 0.0, 0.0, 0.4066], ["N", 0.1667, 0.3333, 0.4066], ["N", 0.3333, 0.6667, 0.4066], ["N", 0.3333, 0.1667, 0.4066], ["N", 0.5, 0.5, 0.4066], ["N", 0.6667, 0.8333, 0.4066], ["N", 0.5, 0.0, 0.4066], ["N", 0.6667, 0.3333, 0.4066], ["N", 0.8333, 0.6667, 0.4066], ["N", 0.8333, 0.1667, 0.4066], ["Ga", 0.0, 0.5, 0.3661], ["Ga", 0.1667, 0.8333, 0.3661], ["Ga", 0.0, 0.0, 0.3661], ["Ga", 0.1667, 0.3333, 0.3661], ["Ga", 0.3333, 0.6667, 0.3661], ["Ga", 0.3333, 0.1667, 0.3661], ["Ga", 0.5, 0.5, 0.3661], ["Ga", 0.6667, 0.8333, 0.3661], ["Ga", 0.5, 0.0, 0.3661], ["Ga", 0.6667, 0.3333, 0.3661], ["Ga", 0.8333, 0.6667, 0.3661], ["Ga", 0.8333, 0.1667, 0.3661], ["N", 0.1667, 0.6667, 0.3528], ["N", 0.3333, 1.0, 0.3528], ["N", 0.1667, 0.1667, 0.3528], ["N", 0.3333, 0.5, 0.3528], ["N", 0.5, 0.8333, 0.3528], ["N", 0.5, 0.3333, 0.3528], ["N", 0.6667, 0.6667, 0.3528], ["N", 0.8333, 1.0, 0.3528], ["N", 0.6667, 0.1667, 0.3528], ["N", 0.8333, 0.5, 0.3528], ["N", 0.0, 0.8333, 0.3528], ["N", 1.0, 0.3333, 0.3528], ["H", 0.3333, 1.0, 0.3317], ["H", 0.1667, 0.1667, 0.3317], ["H", 0.3333, 0.5, 0.3317], ["H", 0.5, 0.8333, 0.3317], ["H", 0.6667, 0.6667, 0.3317], ["H", 0.6667, 0.1667, 0.3317], ["H", 0.8333, 0.5, 0.3317], ["H", 0.0, 0.8333, 0.3317], ["H", 1.0, 0.3333, 0.3317], ["Ga", 0.9926, 0.4951, 0.0009], ["Ga", 0.1614, 0.8334, 0.9962], ["Ga", 0.9987, 0.0006, 0.0004], ["Ga", 0.1701, 0.3405, 0.9984], ["Ga", 0.3278, 0.6649, 0.0024], ["Ga", 0.3407, 0.1694, 0.9967], ["Ga", 0.4994, 0.5033, 0.0072], ["Ga", 0.6573, 0.846, 0.0003], ["Ga", 0.5083, 0.9965, 0.0009], ["Ga", 0.6668, 0.3371, 0.0025], ["Ga", 0.8349, 0.6679, 0.9977], ["Ga", 0.8385, 0.1703, 0.0015], ["N", 0.1589, 0.6665, 0.0121], ["N", 0.3363, 0.9989, 0.0102], ["N", 0.1713, 0.1699, 0.0103], ["N", 0.3331, 0.5005, 0.0154], ["N", 0.4902, 0.8275, 0.0166], ["N", 0.4978, 0.3351, 0.0144], ["N", 0.6673, 0.6759, 0.0101], ["N", 0.8314, 0.0004, 0.0137], ["N", 0.6683, 0.1697, 0.0135], ["N", 0.8305, 0.504, 0.0143], ["N", 0.998, 0.8335, 0.013], ["N", 0.006, 0.3368, 0.0146], ["Ga", 0.1649, 0.6673, 0.0531], ["Ga", 0.333, 0.999, 0.0523], ["Ga", 0.1679, 0.1678, 0.0525], ["Ga", 0.3314, 0.4997, 0.0553], ["Ga", 0.4989, 0.8325, 0.0555], ["Ga", 0.499, 0.3314, 0.0549], ["Ga", 0.6694, 0.67, 0.0537], ["Ga", 0.8337, 0.0003, 0.054], ["Ga", 0.667, 0.1667, 0.0541], ["Ga", 0.8337, 0.5012, 0.0542], ["Ga", 0.0004, 0.833, 0.0531], ["Ga", 0.0015, 0.3343, 0.0542], ["N", 0.0, 0.5, 0.0671], ["N", 0.1667, 0.8333, 0.0671], ["N", 0.0, 0.0, 0.0671], ["N", 0.1667, 0.3333, 0.0671], ["N", 0.3333, 0.6667, 0.0671], ["N", 0.3333, 0.1667, 0.0671], ["N", 0.5, 0.5, 0.0671], ["N", 0.6667, 0.8333, 0.0671], ["N", 0.5, 0.0, 0.0671], ["N", 0.6667, 0.3333, 0.0671], ["N", 0.8333, 0.6667, 0.0671], ["N", 0.8333, 0.1667, 0.0671], ["Ga", 0.0, 0.5, 0.1076], ["Ga", 0.1667, 0.8333, 0.1076], ["Ga", 0.0, 0.0, 0.1076], ["Ga", 0.1667, 0.3333, 0.1076], ["Ga", 0.3333, 0.6667, 0.1076], ["Ga", 0.3333, 0.1667, 0.1076], ["Ga", 0.5, 0.5, 0.1076], ["Ga", 0.6667, 0.8333, 0.1076], ["Ga", 0.5, 0.0, 0.1076], ["Ga", 0.6667, 0.3333, 0.1076], ["Ga", 0.8333, 0.6667, 0.1076], ["Ga", 0.8333, 0.1667, 0.1076], ["N", 0.1667, 0.6667, 0.1209], ["N", 0.3333, 1.0, 0.1209], ["N", 0.1667, 0.1667, 0.1209], ["N", 0.3333, 0.5, 0.1209], ["N", 0.5, 0.8333, 0.1209], ["N", 0.5, 0.3333, 0.1209], ["N", 0.6667, 0.6667, 0.1209], ["N", 0.8333, 1.0, 0.1209], ["N", 0.6667, 0.1667, 0.1209], ["N", 0.8333, 0.5, 0.1209], ["N", 0.0, 0.8333, 0.1209], ["N", 1.0, 0.3333, 0.1209], ["Ga", 0.1667, 0.6667, 0.1614], ["Ga", 0.3333, 1.0, 0.1614], ["Ga", 0.1667, 0.1667, 0.1614], ["Ga", 0.3333, 0.5, 0.1614], ["Ga", 0.5, 0.8333, 0.1614], ["Ga", 0.5, 0.3333, 0.1614], ["Ga", 0.6667, 0.6667, 0.1614], ["Ga", 0.8333, 1.0, 0.1614], ["Ga", 0.6667, 0.1667, 0.1614], ["Ga", 0.8333, 0.5, 0.1614], ["Ga", 0.0, 0.8333, 0.1614], ["Ga", 1.0, 0.3333, 0.1614], ["N", 0.0, 0.5, 0.1747], ["N", 0.1667, 0.8333, 0.1747], ["N", 0.0, 0.0, 0.1747], ["N", 0.1667, 0.3333, 0.1747], ["N", 0.3333, 0.6667, 0.1747], ["N", 0.3333, 0.1667, 0.1747], ["N", 0.5, 0.5, 0.1747], ["N", 0.6667, 0.8333, 0.1747], ["N", 0.5, 0.0, 0.1747], ["N", 0.6667, 0.3333, 0.1747], ["N", 0.8333, 0.6667, 0.1747], ["N", 0.8333, 0.1667, 0.1747], ["Ga", 0.0, 0.5, 0.2153], ["Ga", 0.1667, 0.8333, 0.2153], ["Ga", 0.0, 0.0, 0.2153], ["Ga", 0.1667, 0.3333, 0.2153], ["Ga", 0.3333, 0.6667, 0.2153], ["Ga", 0.3333, 0.1667, 0.2153], ["Ga", 0.5, 0.5, 0.2153], ["Ga", 0.6667, 0.8333, 0.2153], ["Ga", 0.5, 0.0, 0.2153], ["Ga", 0.6667, 0.3333, 0.2153], ["Ga", 0.8333, 0.6667, 0.2153], ["Ga", 0.8333, 0.1667, 0.2153], ["N", 0.1667, 0.6667, 0.2285], ["N", 0.3333, 1.0, 0.2285], ["N", 0.1667, 0.1667, 0.2285], ["N", 0.3333, 0.5, 0.2285], ["N", 0.5, 0.8333, 0.2285], ["N", 0.5, 0.3333, 0.2285], ["N", 0.6667, 0.6667, 0.2285], ["N", 0.8333, 1.0, 0.2285], ["N", 0.6667, 0.1667, 0.2285], ["N", 0.8333, 0.5, 0.2285], ["N", 0.0, 0.8333, 0.2285], ["N", 1.0, 0.3333, 0.2285], ["H", 0.3333, 1.0, 0.2496], ["H", 0.1667, 0.1667, 0.2496], ["H", 0.3333, 0.5, 0.2496], ["H", 0.5, 0.8333, 0.2496], ["H", 0.6667, 0.6667, 0.2496], ["H", 0.6667, 0.1667, 0.2496], ["H", 0.8333, 0.5, 0.2496], ["H", 0.0, 0.8333, 0.2496], ["H", 1.0, 0.3333, 0.2496], ["O", 0.6234, 0.409, 0.8266], ["O", 0.8345, 0.2005, 0.6172], ["B", 0.4255, 0.1116, 0.6934], ["O", 0.5984, 0.1512, 0.8613], ["B", 0.2919, 0.5334, 0.9517], ["B", 0.9775, 0.0244, 0.9385], ["O", 0.855, 0.1265, 0.8906], ["O", 0.8684, 0.6121, 0.7146], ["O", 0.8122, 0.6531, 0.6223], ["O", 0.326, 0.6442, 0.622], ["Hf", 0.6871, 0.2077, 0.645], ["Hf", 0.7968, 0.9294, 0.8843], ["O", 0.0703, 0.2386, 0.7862], ["B", 0.521, 0.2643, 0.9479], ["Hf", 0.327, 0.9923, 0.6372], ["O", 0.4252, 0.604, 0.7776], ["B", 0.2468, 0.7559, 0.8655], ["Hf", 0.463, 0.7436, 0.896], ["O", 0.7682, 0.0714, 0.818], ["B", 0.1419, 0.2073, 0.9079], ["O", 0.9804, 0.0228, 0.6194], ["Hf", 0.8794, 0.5356, 0.6448], ["Hf", 0.1566, 0.5112, 0.6414], ["O", 0.3328, 0.8484, 0.8449], ["Hf", 0.7031, 0.1629, 0.897], ["Hf", 0.6048, 0.7303, 0.795], ["O", 0.2025, 0.2896, 0.7056], ["O", 0.3777, 0.2079, 0.6985], ["O", 0.9721, 0.9579, 0.7824], ["B", 0.6524, 0.602, 0.8918], ["B", 0.2859, 0.4742, 0.8984], ["O", 0.1271, 0.8336, 0.9592], ["O", 0.1387, 0.9044, 0.7636], ["O", 0.1358, 0.4898, 0.7493], ["O", 0.0801, 0.625, 0.6653], ["O", 0.5078, 0.6219, 0.7306], ["O", 0.4621, 0.5117, 0.6721], ["Hf", 0.9338, 0.599, 0.8749], ["B", 0.8876, 0.3075, 0.9528], ["O", 0.2179, 0.4035, 0.9627], ["O", 0.707, 0.3638, 0.62], ["O", 0.0783, 0.3408, 0.669], ["B", 0.235, 0.1105, 0.8695], ["O", 0.5216, 0.0125, 0.6212], ["Hf", 0.1195, 0.3081, 0.7485], ["O", 0.7011, 0.6308, 0.8056], ["O", 0.3574, 0.9961, 0.7094], ["O", 0.1598, 0.99, 0.8546], ["O", 0.8158, 0.3652, 0.6675], ["O", 0.1982, 0.9659, 0.6686], ["O", 0.1168, 0.6474, 0.8604], ["O", 0.3392, 0.6562, 0.9653], ["O", 0.0682, 0.1592, 0.9324], ["O", 0.7501, 0.5766, 0.6723], ["O", 0.8653, 0.1775, 0.7534], ["Hf", 0.9767, 0.7763, 0.9323], ["Hf", 0.1626, 0.0647, 0.7011], ["B", 0.1523, 0.8063, 0.7781], ["O", 0.1902, 0.8261, 0.8056], ["Hf", 0.624, 0.6244, 0.6453], ["O", 0.642, 0.3463, 0.9649], ["Hf", 0.43, 0.4157, 0.7061], ["O", 0.9032, 0.9216, 0.9187], ["B", 0.7428, 0.5385, 0.7003], ["O", 0.1882, 0.8326, 0.6173], ["O", 0.7703, 0.3932, 0.8855], ["O", 0.3424, 0.4065, 0.7477], ["O", 0.9257, 0.4358, 0.9652], ["O", 0.6179, 0.7837, 0.6793], ["B", 0.1622, 0.6233, 0.7458], ["O", 0.5656, 0.2896, 0.921], ["O", 0.4428, 0.9754, 0.8066], ["Hf", 0.5814, 0.9878, 0.835], ["O", 0.3749, 0.8433, 0.6651], ["O", 0.5612, 0.8001, 0.8274], ["O", 0.8389, 0.809, 0.7198], ["O", 0.1865, 0.3387, 0.8991], ["B", 0.3168, 0.8831, 0.8175], ["O", 0.5582, 0.4786, 0.8816], ["Hf", 0.7782, 0.4566, 0.9308], ["O", 0.88, 0.1947, 0.9648], ["Hf", 0.5675, 0.3233, 0.8629], ["O", 0.6359, 0.7961, 0.6224], ["O", 0.7622, 0.6142, 0.9078], ["O", 0.6092, 0.9512, 0.9727], ["Hf", 0.8804, 0.0735, 0.7861], ["O", 0.623, 0.4487, 0.7127], ["O", 0.2266, 0.6957, 0.7224], ["B", 0.7191, 0.549, 0.8242], ["O", 0.1078, 0.0795, 0.742], ["O", 0.394, 0.1903, 0.9598], ["O", 0.3087, 0.7823, 0.8909], ["O", 0.3648, 0.2056, 0.863], ["O", 0.5107, 0.4953, 0.6182], ["O", 0.5821, 0.8285, 0.9308], ["Hf", 0.6748, 0.8258, 0.7207], ["O", 0.3482, 0.5566, 0.8768], ["B", 0.5947, 0.9431, 0.9434], ["Hf", 0.9628, 0.1582, 0.6405], ["O", 0.1259, 0.3323, 0.6193], ["O", 0.0612, 0.8431, 0.7098], ["O", 0.0107, 0.8075, 0.8854], ["O", 0.0299, 0.1089, 0.6789], ["O", 0.7377, 0.0584, 0.6585], ["O", 0.0072, 0.5066, 0.6175], ["O", 0.8353, 0.305, 0.9271], ["O", 0.1657, 0.1157, 0.8934], ["O", 0.9617, 0.9619, 0.9635], ["B", 0.4234, 0.5475, 0.753], ["O", 0.6426, 0.72, 0.8874], ["O", 0.6091, 0.932, 0.8768], ["O", 0.8314, 0.64, 0.9596], ["O", 0.6994, 0.8738, 0.7652], ["O", 0.9188, 0.9192, 0.8564], ["O", 0.9763, 0.2396, 0.713], ["B", 0.073, 0.2511, 0.6905], ["O", 0.3452, 0.1537, 0.6185], ["O", 0.9776, 0.6056, 0.9178], ["O", 0.1268, 0.6827, 0.7669], ["O", 0.5927, 0.0492, 0.9297], ["O", 0.8281, 0.6051, 0.8428], ["O", 0.3345, 0.5526, 0.9237], ["B", 0.8519, 0.1431, 0.7258], ["Hf", 0.5638, 0.8802, 0.6507], ["B", 0.9239, 0.7544, 0.7148], ["O", 0.5089, 0.1326, 0.6706], ["B", 0.0715, 0.9804, 0.7637], ["O", 0.7449, 0.0274, 0.7154], ["Hf", 0.2142, 0.7983, 0.6907], ["B", 0.0278, 0.9041, 0.8648]]}, "structure_after_r2scan": {"lattice_angstrom": [[9.567, 5.524, 0.0], [-9.567, 5.524, 0.0], [0.0, 0.0, 48.263]], "sites_fractional": [["Ga", 0.9989, 0.4982, 0.5786], ["Ga", 0.1662, 0.8308, 0.5798], ["Ga", 0.9977, 0.0005, 0.5821], ["Ga", 0.1625, 0.3312, 0.5814], ["Ga", 0.3299, 0.662, 0.5828], ["Ga", 0.3346, 0.1664, 0.5813], ["Ga", 0.4977, 0.4966, 0.5809], ["Ga", 0.662, 0.8278, 0.583], ["Ga", 0.5015, 0.0006, 0.5811], ["Ga", 0.6681, 0.3382, 0.5818], ["Ga", 0.83, 0.6663, 0.5832], ["Ga", 0.8311, 0.1696, 0.5795], ["N", 0.1673, 0.6641, 0.5672], ["N", 0.3352, 0.999, 0.5673], ["N", 0.1662, 0.1662, 0.5686], ["N", 0.3307, 0.497, 0.5684], ["N", 0.4974, 0.8304, 0.5695], ["N", 0.501, 0.3326, 0.5678], ["N", 0.6659, 0.6668, 0.5684], ["N", 0.8267, 0.997, 0.5688], ["N", 0.6638, 0.1689, 0.5678], ["N", 0.8337, 0.5036, 0.5679], ["N", 0.9969, 0.8328, 0.5691], ["N", 0.9986, 0.3322, 0.5664], ["Ga", 0.1676, 0.6666, 0.5273], ["Ga", 0.3341, 0.0003, 0.5275], ["Ga", 0.1668, 0.1668, 0.528], ["Ga", 0.3328, 0.4996, 0.528], ["Ga", 0.4996, 0.8326, 0.5283], ["Ga", 0.5003, 0.3331, 0.5277], ["Ga", 0.6671, 0.6671, 0.528], ["Ga", 0.832, 0.9989, 0.5281], ["Ga", 0.6659, 0.1672, 0.5275], ["Ga", 0.833, 0.5009, 0.5276], ["Ga", 0.9989, 0.833, 0.5282], ["Ga", 0.0003, 0.3333, 0.5268], ["N", 0.0, 0.5, 0.5143], ["N", 0.1667, 0.8333, 0.5143], ["N", 0.0, 0.0, 0.5143], ["N", 0.1667, 0.3333, 0.5143], ["N", 0.3333, 0.6667, 0.5143], ["N", 0.3333, 0.1667, 0.5143], ["N", 0.5, 0.5, 0.5143], ["N", 0.6667, 0.8333, 0.5143], ["N", 0.5, 0.0, 0.5143], ["N", 0.6667, 0.3333, 0.5143], ["N", 0.8333, 0.6667, 0.5143], ["N", 0.8333, 0.1667, 0.5143], ["Ga", 0.0, 0.5, 0.4737], ["Ga", 0.1667, 0.8333, 0.4737], ["Ga", 0.0, 0.0, 0.4737], ["Ga", 0.1667, 0.3333, 0.4737], ["Ga", 0.3333, 0.6667, 0.4737], ["Ga", 0.3333, 0.1667, 0.4737], ["Ga", 0.5, 0.5, 0.4737], ["Ga", 0.6667, 0.8333, 0.4737], ["Ga", 0.5, 0.0, 0.4737], ["Ga", 0.6667, 0.3333, 0.4737], ["Ga", 0.8333, 0.6667, 0.4737], ["Ga", 0.8333, 0.1667, 0.4737], ["N", 0.1667, 0.6667, 0.4605], ["N", 0.3333, 1.0, 0.4605], ["N", 0.1667, 0.1667, 0.4605], ["N", 0.3333, 0.5, 0.4605], ["N", 0.5, 0.8333, 0.4605], ["N", 0.5, 0.3333, 0.4605], ["N", 0.6667, 0.6667, 0.4605], ["N", 0.8333, 1.0, 0.4605], ["N", 0.6667, 0.1667, 0.4605], ["N", 0.8333, 0.5, 0.4605], ["N", 0.0, 0.8333, 0.4605], ["N", 1.0, 0.3333, 0.4605], ["Ga", 0.1667, 0.6667, 0.4199], ["Ga", 0.3333, 1.0, 0.4199], ["Ga", 0.1667, 0.1667, 0.4199], ["Ga", 0.3333, 0.5, 0.4199], ["Ga", 0.5, 0.8333, 0.4199], ["Ga", 0.5, 0.3333, 0.4199], ["Ga", 0.6667, 0.6667, 0.4199], ["Ga", 0.8333, 1.0, 0.4199], ["Ga", 0.6667, 0.1667, 0.4199], ["Ga", 0.8333, 0.5, 0.4199], ["Ga", 0.0, 0.8333, 0.4199], ["Ga", 1.0, 0.3333, 0.4199], ["N", 0.0, 0.5, 0.4066], ["N", 0.1667, 0.8333, 0.4066], ["N", 0.0, 0.0, 0.4066], ["N", 0.1667, 0.3333, 0.4066], ["N", 0.3333, 0.6667, 0.4066], ["N", 0.3333, 0.1667, 0.4066], ["N", 0.5, 0.5, 0.4066], ["N", 0.6667, 0.8333, 0.4066], ["N", 0.5, 0.0, 0.4066], ["N", 0.6667, 0.3333, 0.4066], ["N", 0.8333, 0.6667, 0.4066], ["N", 0.8333, 0.1667, 0.4066], ["Ga", 0.0, 0.5, 0.3661], ["Ga", 0.1667, 0.8333, 0.3661], ["Ga", 0.0, 0.0, 0.3661], ["Ga", 0.1667, 0.3333, 0.3661], ["Ga", 0.3333, 0.6667, 0.3661], ["Ga", 0.3333, 0.1667, 0.3661], ["Ga", 0.5, 0.5, 0.3661], ["Ga", 0.6667, 0.8333, 0.3661], ["Ga", 0.5, 0.0, 0.3661], ["Ga", 0.6667, 0.3333, 0.3661], ["Ga", 0.8333, 0.6667, 0.3661], ["Ga", 0.8333, 0.1667, 0.3661], ["N", 0.1667, 0.6667, 0.3528], ["N", 0.3333, 1.0, 0.3528], ["N", 0.1667, 0.1667, 0.3528], ["N", 0.3333, 0.5, 0.3528], ["N", 0.5, 0.8333, 0.3528], ["N", 0.5, 0.3333, 0.3528], ["N", 0.6667, 0.6667, 0.3528], ["N", 0.8333, 1.0, 0.3528], ["N", 0.6667, 0.1667, 0.3528], ["N", 0.8333, 0.5, 0.3528], ["N", 0.0, 0.8333, 0.3528], ["N", 1.0, 0.3333, 0.3528], ["H", 0.3333, 1.0, 0.3317], ["H", 0.1667, 0.1667, 0.3317], ["H", 0.3333, 0.5, 0.3317], ["H", 0.5, 0.8333, 0.3317], ["H", 0.6667, 0.6667, 0.3317], ["H", 0.6667, 0.1667, 0.3317], ["H", 0.8333, 0.5, 0.3317], ["H", 0.0, 0.8333, 0.3317], ["H", 1.0, 0.3333, 0.3317], ["Ga", 0.9955, 0.4947, 0.0009], ["Ga", 0.1648, 0.8339, 0.9961], ["Ga", 0.0001, 0.999, 0.0], ["Ga", 0.1726, 0.3393, 0.9983], ["Ga", 0.3293, 0.6641, 0.0018], ["Ga", 0.3439, 0.1688, 0.9958], ["Ga", 0.5008, 0.5029, 0.0067], ["Ga", 0.6602, 0.8453, 0.0001], ["Ga", 0.5108, 0.9954, 0.0007], ["Ga", 0.669, 0.3364, 0.0023], ["Ga", 0.8384, 0.6672, 0.9976], ["Ga", 0.841, 0.1691, 0.0013], ["N", 0.1614, 0.6666, 0.0121], ["N", 0.3395, 0.9995, 0.0102], ["N", 0.1737, 0.1686, 0.01], ["N", 0.3349, 0.5005, 0.0154], ["N", 0.4921, 0.8261, 0.0164], ["N", 0.4998, 0.3347, 0.014], ["N", 0.67, 0.675, 0.0101], ["N", 0.8339, 0.9998, 0.0139], ["N", 0.6709, 0.1691, 0.0133], ["N", 0.8328, 0.5027, 0.0143], ["N", 0.0007, 0.833, 0.0129], ["N", 0.0085, 0.3362, 0.0146], ["Ga", 0.1653, 0.6674, 0.053], ["Ga", 0.3335, 0.9992, 0.0522], ["Ga", 0.1683, 0.1676, 0.0522], ["Ga", 0.3316, 0.4998, 0.0551], ["Ga", 0.4987, 0.8323, 0.0553], ["Ga", 0.499, 0.3314, 0.0545], ["Ga", 0.6698, 0.6702, 0.0535], ["Ga", 0.8339, 0.0003, 0.054], ["Ga", 0.6674, 0.1666, 0.0539], ["Ga", 0.834, 0.5011, 0.0541], ["Ga", 0.0006, 0.833, 0.053], ["Ga", 0.0018, 0.3342, 0.0541], ["N", 0.0, 0.5, 0.0671], ["N", 0.1667, 0.8333, 0.0671], ["N", 0.0, 0.0, 0.0671], ["N", 0.1667, 0.3333, 0.0671], ["N", 0.3333, 0.6667, 0.0671], ["N", 0.3333, 0.1667, 0.0671], ["N", 0.5, 0.5, 0.0671], ["N", 0.6667, 0.8333, 0.0671], ["N", 0.5, 0.0, 0.0671], ["N", 0.6667, 0.3333, 0.0671], ["N", 0.8333, 0.6667, 0.0671], ["N", 0.8333, 0.1667, 0.0671], ["Ga", 0.0, 0.5, 0.1076], ["Ga", 0.1667, 0.8333, 0.1076], ["Ga", 0.0, 0.0, 0.1076], ["Ga", 0.1667, 0.3333, 0.1076], ["Ga", 0.3333, 0.6667, 0.1076], ["Ga", 0.3333, 0.1667, 0.1076], ["Ga", 0.5, 0.5, 0.1076], ["Ga", 0.6667, 0.8333, 0.1076], ["Ga", 0.5, 0.0, 0.1076], ["Ga", 0.6667, 0.3333, 0.1076], ["Ga", 0.8333, 0.6667, 0.1076], ["Ga", 0.8333, 0.1667, 0.1076], ["N", 0.1667, 0.6667, 0.1209], ["N", 0.3333, 1.0, 0.1209], ["N", 0.1667, 0.1667, 0.1209], ["N", 0.3333, 0.5, 0.1209], ["N", 0.5, 0.8333, 0.1209], ["N", 0.5, 0.3333, 0.1209], ["N", 0.6667, 0.6667, 0.1209], ["N", 0.8333, 1.0, 0.1209], ["N", 0.6667, 0.1667, 0.1209], ["N", 0.8333, 0.5, 0.1209], ["N", 0.0, 0.8333, 0.1209], ["N", 1.0, 0.3333, 0.1209], ["Ga", 0.1667, 0.6667, 0.1614], ["Ga", 0.3333, 1.0, 0.1614], ["Ga", 0.1667, 0.1667, 0.1614], ["Ga", 0.3333, 0.5, 0.1614], ["Ga", 0.5, 0.8333, 0.1614], ["Ga", 0.5, 0.3333, 0.1614], ["Ga", 0.6667, 0.6667, 0.1614], ["Ga", 0.8333, 1.0, 0.1614], ["Ga", 0.6667, 0.1667, 0.1614], ["Ga", 0.8333, 0.5, 0.1614], ["Ga", 0.0, 0.8333, 0.1614], ["Ga", 1.0, 0.3333, 0.1614], ["N", 0.0, 0.5, 0.1747], ["N", 0.1667, 0.8333, 0.1747], ["N", 0.0, 0.0, 0.1747], ["N", 0.1667, 0.3333, 0.1747], ["N", 0.3333, 0.6667, 0.1747], ["N", 0.3333, 0.1667, 0.1747], ["N", 0.5, 0.5, 0.1747], ["N", 0.6667, 0.8333, 0.1747], ["N", 0.5, 0.0, 0.1747], ["N", 0.6667, 0.3333, 0.1747], ["N", 0.8333, 0.6667, 0.1747], ["N", 0.8333, 0.1667, 0.1747], ["Ga", 0.0, 0.5, 0.2153], ["Ga", 0.1667, 0.8333, 0.2153], ["Ga", 0.0, 0.0, 0.2153], ["Ga", 0.1667, 0.3333, 0.2153], ["Ga", 0.3333, 0.6667, 0.2153], ["Ga", 0.3333, 0.1667, 0.2153], ["Ga", 0.5, 0.5, 0.2153], ["Ga", 0.6667, 0.8333, 0.2153], ["Ga", 0.5, 0.0, 0.2153], ["Ga", 0.6667, 0.3333, 0.2153], ["Ga", 0.8333, 0.6667, 0.2153], ["Ga", 0.8333, 0.1667, 0.2153], ["N", 0.1667, 0.6667, 0.2285], ["N", 0.3333, 1.0, 0.2285], ["N", 0.1667, 0.1667, 0.2285], ["N", 0.3333, 0.5, 0.2285], ["N", 0.5, 0.8333, 0.2285], ["N", 0.5, 0.3333, 0.2285], ["N", 0.6667, 0.6667, 0.2285], ["N", 0.8333, 1.0, 0.2285], ["N", 0.6667, 0.1667, 0.2285], ["N", 0.8333, 0.5, 0.2285], ["N", 0.0, 0.8333, 0.2285], ["N", 1.0, 0.3333, 0.2285], ["H", 0.3333, 1.0, 0.2496], ["H", 0.1667, 0.1667, 0.2496], ["H", 0.3333, 0.5, 0.2496], ["H", 0.5, 0.8333, 0.2496], ["H", 0.6667, 0.6667, 0.2496], ["H", 0.6667, 0.1667, 0.2496], ["H", 0.8333, 0.5, 0.2496], ["H", 0.0, 0.8333, 0.2496], ["H", 1.0, 0.3333, 0.2496], ["O", 0.6373, 0.4095, 0.8281], ["O", 0.8312, 0.1951, 0.6172], ["B", 0.4225, 0.1028, 0.6937], ["O", 0.6189, 0.1547, 0.8612], ["B", 0.3002, 0.5295, 0.9516], ["B", 0.9844, 0.0217, 0.9386], ["O", 0.8739, 0.1296, 0.8895], ["O", 0.8636, 0.6009, 0.7142], ["O", 0.8103, 0.6497, 0.622], ["O", 0.3174, 0.635, 0.621], ["Hf", 0.685, 0.2048, 0.6455], ["Hf", 0.8141, 0.933, 0.8827], ["O", 0.074, 0.2244, 0.7871], ["B", 0.5308, 0.2627, 0.9473], ["Hf", 0.3268, 0.9864, 0.6373], ["O", 0.4307, 0.5903, 0.7785], ["B", 0.2624, 0.7607, 0.8646], ["Hf", 0.4777, 0.7393, 0.8961], ["O", 0.774, 0.0474, 0.82], ["B", 0.1671, 0.1998, 0.9101], ["O", 0.9794, 0.0222, 0.619], ["Hf", 0.878, 0.5333, 0.6447], ["Hf", 0.1528, 0.5057, 0.6416], ["O", 0.3437, 0.8613, 0.8448], ["Hf", 0.7199, 0.1614, 0.8969], ["Hf", 0.6016, 0.7231, 0.7976], ["O", 0.1981, 0.2798, 0.7055], ["O", 0.3729, 0.1973, 0.6986], ["O", 0.9747, 0.9401, 0.7822], ["B", 0.6689, 0.6047, 0.8926], ["B", 0.3069, 0.4674, 0.8992], ["O", 0.1367, 0.8386, 0.9591], ["O", 0.132, 0.8812, 0.761], ["O", 0.1356, 0.4777, 0.7497], ["O", 0.0779, 0.6221, 0.6647], ["O", 0.5024, 0.6094, 0.7307], ["O", 0.4576, 0.5012, 0.6722], ["Hf", 0.9524, 0.5988, 0.8752], ["B", 0.8996, 0.3066, 0.9529], ["O", 0.2289, 0.399, 0.9626], ["O", 0.7044, 0.3586, 0.6198], ["O", 0.0752, 0.3338, 0.6692], ["B", 0.2569, 0.1045, 0.8724], ["O", 0.5208, 0.008, 0.6211], ["Hf", 0.1174, 0.2943, 0.7493], ["O", 0.7061, 0.6346, 0.8095], ["O", 0.3561, 0.9855, 0.7092], ["O", 0.1782, 0.9908, 0.856], ["O", 0.8163, 0.3624, 0.6671], ["O", 0.1973, 0.9605, 0.6684], ["O", 0.1334, 0.6512, 0.859], ["O", 0.3352, 0.6514, 0.9646], ["O", 0.0823, 0.1554, 0.9332], ["O", 0.7463, 0.5701, 0.6721], ["O", 0.87, 0.1584, 0.7544], ["Hf", 0.9856, 0.7761, 0.9321], ["Hf", 0.1569, 0.0556, 0.7005], ["B", 0.1654, 0.8038, 0.7779], ["O", 0.2063, 0.8446, 0.8048], ["Hf", 0.6197, 0.6185, 0.6458], ["O", 0.6508, 0.3445, 0.9645], ["Hf", 0.4257, 0.4052, 0.7063], ["O", 0.9149, 0.9236, 0.9177], ["B", 0.7381, 0.528, 0.6999], ["O", 0.188, 0.8312, 0.6167], ["O", 0.7867, 0.3949, 0.886], ["O", 0.3395, 0.3938, 0.7481], ["O", 0.9356, 0.435, 0.965], ["O", 0.615, 0.7761, 0.6799], ["B", 0.1683, 0.6136, 0.7469], ["O", 0.5778, 0.2866, 0.9205], ["O", 0.4589, 0.9844, 0.8064], ["Hf", 0.5874, 0.984, 0.836], ["O", 0.3709, 0.8344, 0.6648], ["O", 0.5447, 0.7876, 0.8291], ["O", 0.8323, 0.7962, 0.7199], ["O", 0.2173, 0.3292, 0.8997], ["B", 0.3311, 0.8965, 0.8172], ["O", 0.5748, 0.4818, 0.8824], ["Hf", 0.7914, 0.4557, 0.9311], ["O", 0.8902, 0.193, 0.9649], ["Hf", 0.585, 0.3252, 0.8646], ["O", 0.6312, 0.7918, 0.6227], ["O", 0.7766, 0.6161, 0.909], ["O", 0.6137, 0.9501, 0.9727], ["Hf", 0.8875, 0.0577, 0.7874], ["O", 0.6177, 0.4353, 0.7116], ["O", 0.2172, 0.6808, 0.7221], ["B", 0.7291, 0.5508, 0.8267], ["O", 0.1062, 0.0658, 0.742], ["O", 0.4027, 0.1892, 0.959], ["O", 0.327, 0.7802, 0.8895], ["O", 0.384, 0.2021, 0.8651], ["O", 0.5096, 0.4929, 0.618], ["O", 0.5855, 0.8205, 0.932], ["Hf", 0.6697, 0.8137, 0.7222], ["O", 0.3635, 0.5506, 0.8774], ["B", 0.6017, 0.9388, 0.9435], ["Hf", 0.9597, 0.1541, 0.6407], ["O", 0.1222, 0.3286, 0.619], ["O", 0.0533, 0.8324, 0.7079], ["O", 0.0247, 0.8057, 0.8858], ["O", 0.0243, 0.1003, 0.6788], ["O", 0.7373, 0.0559, 0.6588], ["O", 0.0044, 0.5022, 0.6173], ["O", 0.8512, 0.3049, 0.9268], ["O", 0.1924, 0.1045, 0.8975], ["O", 0.9584, 0.9562, 0.9635], ["B", 0.423, 0.534, 0.7536], ["O", 0.6614, 0.7237, 0.8873], ["O", 0.624, 0.9325, 0.8775], ["O", 0.8424, 0.6385, 0.9599], ["O", 0.6982, 0.8594, 0.7665], ["O", 0.938, 0.9197, 0.856], ["O", 0.9721, 0.23, 0.7133], ["B", 0.0686, 0.2429, 0.6907], ["O", 0.349, 0.1485, 0.6182], ["O", 0.9904, 0.6062, 0.9182], ["O", 0.1575, 0.6821, 0.7697], ["O", 0.6075, 0.0468, 0.9292], ["O", 0.8425, 0.6059, 0.8443], ["O", 0.3513, 0.5479, 0.9243], ["B", 0.8513, 0.1293, 0.7266], ["Hf", 0.5643, 0.8769, 0.6519], ["B", 0.918, 0.7428, 0.7145], ["O", 0.5065, 0.1259, 0.6708], ["B", 0.0714, 0.9635, 0.7628], ["O", 0.7421, 0.0157, 0.716], ["Hf", 0.2112, 0.7902, 0.6911], ["B", 0.0451, 0.9039, 0.8654]]}, "definitions": "The barrier for holes is the channel's valence edge less the insulator's, and that for electrons is the insulator's conduction edge less the channel's. By our own rule, the glass's valence edge passes over one filled level for every 20 anions, which in oxides usually puts it 0.2 to 0.7 eV under the highest, and with nitrogen can put it further. Its conduction edge passes over up to as many empty levels that are spread over fewer than ten atoms.", "run_times": ["r²SCAN and HSE06 on the channel's crystal (4 atoms): 11 s on 16 vCPUs (Intel Xeon).", "melt, quench and vibrations of the glass with PET-MAD, 6 runs (110 atoms): 899 to 1,088 s each on 4 vCPUs (Intel Xeon).", "r²SCAN relaxation of the glass in the DFT code, 6 runs (110 atoms): 247 to 1,365 s each on 16 vCPUs (AMD EPYC, Intel Xeon).", "levels of the glass in the DFT code, once with HSE06 and twice with dielectric-dependent PBE0, 6 runs (110 atoms): 320 to 625 s each on 16 vCPUs (AMD EPYC, Intel Xeon).", "melt and quench of the insulator on the channel with PET-MAD, 10 runs (298 atoms): 925 to 2,507 s each on 16 vCPUs (AMD EPYC, Intel Xeon).", "r²SCAN relaxation of the stack in the DFT code, 10 runs (388 atoms): 523 to 1,309 s each on 16 vCPUs (AMD EPYC, Intel Xeon)."]}